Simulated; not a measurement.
{"formula": "Hf2NiPt9", "space_group": "P4/mmm", "property": "orbital make-up of the electronic states", "method": {"name": "r²SCAN, with Löwdin's projections of the states", "program": "our DFT code", "known_error": "In our tests on 61 crystals, our DFT code and VASP agreed within 0.05 eV on a centre and 1 point on a share nine times in ten, but another choice of orbitals often changes a share by 10 to 60% of itself, and typically moves a centre by 0.1 eV, or by 0.3 for an early metal's d and 0.7 for a metal's p."}, "notes": ["Our DFT code projects the states on free atoms' orbitals, made orthogonal by Löwdin's method, and our own script averages over energy, so counts and shares are approximate.", "A shell's centre is the mean energy of the middle 80% of its filled states, over all its element's atoms, and its marks are the means around their 10% and 90% points. Its count includes its share of the bonds, so a formally empty shell has one too.", "Energies are from the Fermi level, and states are counted down to −12 eV, or −17 for Hf 5d. A shell may have gaps between its marks, so its centre is a mean and needn't be a level. Weight in a distant band can pull a mark far out, and the centre too.", "Densities of states are of both spins, and are converged to about 5%, except beside narrow peaks and in dips. Those at the Fermi level are averaged over about 0.1 eV, so beside a steep edge they take in its tail.", "The rest of the states lies in shells that aren't named, such as most elements' outer s, or in no orbital, as between the atoms. Most metals' empty p shells aren't projected on, so their neighbours' counts and shares take in part of that weight.", "These states are calculated without spin–orbit coupling, which would split Hf 5d and Pt 5d.", "The remaining notes are on the crystal's structure and ground state.", "r²SCAN can give a metal moments that are too large, or that the real one lacks, and can choose the wrong order."], "structure": {"cell": {"a": 3.964, "c": 11.879}, "sites": [["Hf", "2g", 0, 0, 0.3258], ["Ni", "1a", 0, 0, 0], ["Pt", "1c", 0.5, 0.5, 0], ["Pt", "2e", 0, 0.5, 0.5], ["Pt", "2h", 0.5, 0.5, 0.3315], ["Pt", "4i", 0, 0.5, 0.1622]], "relaxed_in": "r²SCAN", "starting_structure": "a calculated one from the Alexandria database"}, "values": {"filled_shells": {"Hf 5d": {"electrons_per_atom": 2.9, "centre_eV": -3.88, "lower_mark_eV": -6.5, "upper_mark_eV": -1.0}, "Ni 3d": {"electrons_per_atom": 8.5, "centre_eV": -2.72, "lower_mark_eV": -4.7, "upper_mark_eV": -1.0}, "Pt 5d": {"electrons_per_atom": 8.9, "centre_eV": -3.59, "lower_mark_eV": -6.0, "upper_mark_eV": -1.1}}, "states_at_the_fermi_level_per_eV_per_atom": 0.63, "mean_states_per_eV_per_atom_in_ranges_from_the_fermi_level": {"−1.5 to 0 eV": 0.87, "−0.3 to 0 eV": 0.72, "0 to 0.3 eV": 0.6, "0 to 1.5 eV": 0.27}, "shares_at_the_fermi_level_percent": {"Pt 5d": 74, "Ni 3d": 13, "Hf 5d": 5, "the rest": 8}, "states_at_the_fermi_level_per_eV_per_atom_of_its_element": {"Hf 5d": 0.2, "Ni 3d": 0.97, "Pt 5d": 0.62}}, "ground_state": {"method": "r²SCAN", "program": "our DFT code", "energy_above_hull_meV_per_atom": 9, "magnetic_order": "antiferromagnetic"}, "notes_on_the_results": {"notes": ["Within 1.5 eV of the Fermi level the density of states, per eV and atom and averaged over about 0.1 eV, is highest (1.32) at −1.25 eV. Within 1.5 eV of the Fermi level it is lowest (0.063) at +1.00 eV."]}, "run_times": {"this_property": ["Our DFT code, r²SCAN single point with density of states, with its SCF unconverged (24 atoms, 225 k-points, 1,377-point k-mesh for the density of states, spin-polarised): 9.0 min on 16 vCPUs (Intel Xeon).", "Our DFT code, r²SCAN single point with density of states (24 atoms, 225 k-points, 1,377-point k-mesh for the density of states, spin-polarised): 10 min on 32 vCPUs (AMD EPYC).", "Together these used 7.9 vCPU-hours."]}}